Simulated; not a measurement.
{"formula": "Mg4FeO5", "space_group": "P-1", "property": "altermagnetism and spin splitting", "method": {"name": "r²SCAN+U (U = 2.5 eV on Fe)", "program": "dft", "known_error": "Its classing of a given order agreed with a second analysis for all 137 antiferromagnets in our tests, so it is as sure as the calculated order and structure."}, "notes": ["The remaining notes are on the crystal's structure and ground state.", "The crystal's structure is within 0.1 Å of space group Immm.", "In our tests on oxides, the gap in r²SCAN with a U missed measured ones by 0.5 eV on average, and was about as often too wide as too narrow.", "r²SCAN+U can choose the wrong magnetic order, or give one to a crystal that really has none.", "With a U, an order of the d orbitals can distort a crystal far more than it really does."], "caution": "The crystal's structure or ground state is in some doubt; see the notes after the results.", "structure": {"cell": {"a": 2.99, "b": 4.23, "c": 7.914, "alpha": 105.17, "beta": 100.26, "gamma": 90.26}, "sites": [["Mg", "2i", 0.2042, 0.2018, 0.4023], ["Mg", "2i", 0.3981, 0.3965, 0.7982], ["Fe", "1a", 0, 0, 0], ["O", "1c", 0, 0.5, 0], ["O", "2i", 0.2015, 0.7006, 0.3992], ["O", "2i", 0.3845, 0.8921, 0.7909]], "relaxed_in": "r²SCAN+U (U = 2.5 eV on Fe)", "starting_structure": "a calculated one from the Materials Project"}, "values": {"is_altermagnet": false, "largest_spin_moment_within_a_sphere_μB": 3.45}, "ground_state": {"method": "r²SCAN+U", "program": "dft", "energy_above_hull_meV_per_atom": 11, "magnetic_order": "antiferromagnetic"}, "notes_on_the_results": {"notes": ["In the calculated order, spins are parallel out to 2.99 Å, and opposed in all of the Fe–Fe pairs at 4.23 Å and in all at 5.17 Å. The real crystal's pattern can be another.", "It isn't an altermagnet, since a translation takes one spin's atoms to the other's, which makes the two spins' bands the same at every k-point. None of the orders that were searched is one.", "The remaining notes are on the crystal's structure and ground state.", "The crystal's relaxation began in space group Immm with 10 atoms in the primitive cell, and didn't keep that symmetry.", "The lowest calculated mixture of competing phases rests on the fitted energy of Fe, with which that metal's compounds are usually off by 0.1 eV for each of its atoms, and seldom by over 0.3. Alloys and other metal-rich compounds of Fe are left out in r²SCAN+U, and one of them might lower the mixture."]}}